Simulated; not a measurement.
{"formula": "RbGaCr2O8", "space_group": "C2/m", "property": "point defect", "of": {"defect": "Si on Ga's site"}, "method": {"name": "HSE06 supercell at one k-point, with the atoms held where r²SCAN left them after a search in PBEsol, and corrected for its size", "program": "VASP 6.6.1, with our DFT code for the band gap and the permittivities, and pydefect 0.10.1 for the correction"}, "notes": ["Charges from +1 to −1 were calculated, in a supercell of 48 atoms whose images lie 9.7 Å apart. There, at one mean-value k-point, away from Γ, VASP relaxed nine defect structures with PBEsol, and then, with r²SCAN, the best at each charge that the defect held. A relaxation stops, often at its first step in the second functional, once it is predicted to gain under 4 meV more in the first or 8 meV in the second, and that gain is counted. One that runs out of steps may have up to 50 meV left. The size correction (after Kumagai and Oba) uses a static permittivity of 5.4 to 9.1 by axis.", "Only the nearest neighbours are listed, so longer bonds may be left out.", "In such a compound of Cr, HSE06's gap may be too wide as well as too narrow, and the levels' depths err with it.", "The remaining notes are on the crystal's structure and ground state.", "In a chromate or an alkali metal's vanadate, the gap in r²SCAN can be too wide, as four were by 15 to 23% in our tests."], "caution": "Some of these results are doubtful; see the notes after them.", "structure": {"cell": {"a": 8.59, "b": 5.442, "c": 8.035, "beta": 95.94}, "sites": [["Rb", "2a", 0, 0, 0], ["Ga", "2c", 0, 0, 0.5], ["Cr", "4i", 0.3771, 0, 0.695], ["O", "4i", 0.2278, 0, 0.5518], ["O", "4i", 0.3231, 0, 0.8794], ["O", "8j", 0.0159, 0.2491, 0.327]], "relaxed_in": "r²SCAN", "starting_structure": "a calculated one from the Materials Cloud three-dimensional crystals database, as copied in the data set Massive Atomic Diversity"}, "values": {"host_band_gap_eV": 3.76, "stable_charges": [1, 0], "further_charges_may_be_stable": true, "transition_levels": [{"charges": "+1/0", "above_valence_band_eV": 2.71, "below_conduction_band_eV": 1.05}]}, "ground_state": {"method": "r²SCAN", "program": "our DFT code", "energy_above_hull_meV_per_atom": 0, "magnetic_order": "none"}, "notes_on_the_results": {"notes": ["VASP then ran HSE06 on two of the defect's structures and on the perfect cell, with the atoms held. Those are the states that were stable in r²SCAN or might become so, and the hybrid hasn't tested any other charge. The valence-band top is the perfect cell's highest level, moved by r²SCAN's step from its k-point to the true top, and the gap of 3.8 eV is HSE06's by our DFT code.", "As the Fermi level rises through the gap, the defect's charge goes from +1 to 0. (+1/0) lies 2.71 eV above the valence-band top and 1.05 eV below the conduction-band bottom. No negative state was found to be stable in the gap (but no starting structure put a second electron into the first one's distortion).", "Counting from the valence-band top, the study from r²SCAN's energies, in the same gap, has (+1/0) at 2.52 eV. That study's energy at a charge of 0 isn't plain r²SCAN's, whose self-interaction tends to spread a carrier. The trapped electron's energy is taken from its orbital, as calculated in the same structure without that carrier.", "At a charge of +1, it has 6 O at 1.78 Å, where Ga had 6 O at 1.96 Å. At a charge of 0, with one unpaired electron and 81% of the atoms' spin on one Cr, it has 6 O at 1.69 to 1.82 Å, where Ga had 6 O at 1.96 Å.", "At a charge of 0, HSE06 leaves a force of 1.2 eV/Å, net of any in the perfect cell, on an atom, so that state might gain up to some tenths of an eV by relaxing. With self-interaction taken out, the study in r²SCAN traps an electron 1.24 eV from the conduction-band bottom, at a charge of 0. Methods can differ by half an eV or more on such a carrier, even on one structure.", "At a charge of −1 the extra electrons spread widely from each of the search's usual starting structures that settled in PBEsol, whose conduction band lies too low. So three distorted starting structures were relaxed again at a k-point where that band lies 0.13 eV higher. None gave a settled structure with those electrons localised in the gap. A DX centre isn't ruled out."], "on_the_method": {"known_error": "Twenty donors' levels were 0.13 eV from measured ones on average, but the eight deeper than 0.1 eV were 0.3 off and the worst 1.2."}}, "run_times": {"this_property": ["Our DFT code, r²SCAN single point (12 atoms, 48 k-points): 9 s on 4 vCPUs (Intel Xeon).", "Our DFT code, HSE06 single point with band energies (12 atoms, 63 k-points, bands at 5 k-points): 86 s on 16 vCPUs (AMD EPYC).", "Our DFT code, r²SCAN single point with band energies (12 atoms, 108 k-points, bands at 4 k-points): 12 s on 4 vCPUs (Intel Xeon).", "Our DFT code, r²SCAN DFPT Γ-point phonons, permittivity and Born charges with their ground state (12 atoms, 96 k-points, further k-points of its own for the field's response): 29 s on 16 vCPUs (AMD EPYC).", "pydefect, finite-size charge corrections, 16 runs: 2 s each on 4 vCPUs (AMD EPYC), summing to 32 s.", "Its runs, timed or not, include those on the perfect crystal, and the semilocal search for the defect's structures."]}}